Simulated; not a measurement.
{"formula": "C14H11KO4", "space_group": "C2/c", "property": "refractive index and optical absorption", "method": {"name": "r²SCAN+rVV10 by independent particles, moved to HSE06's gap, without excitons, local fields, phonons or spin–orbit coupling", "program": "dft", "known_error": "In our tests on 54 crystals with direct gaps over 1.2 eV, it missed the refractive index measured below the gap by 3% on average, while Abbe numbers were about a quarter too high, and absorption near the edge was often only half the measured."}, "notes": ["Local fields would lower the index and the absorption most for light polarised perpendicular to its layers. In our tests on four layered semiconductors, that index less the one within the layers was 0.2 to 0.6 too high, so a large birefringence may be half the real one, and a small one many times too small or of the wrong sign.", "The remaining notes are on the crystal's structure and ground state.", "The gap in r²SCAN+rVV10 is typically 20 to 30% too narrow, by our tests."], "values": {"refractive_index_at_long_wavelengths": 1.76, "electronic_permittivity": 3.09, "refractive_index_at_589_nm": 1.8, "refractive_index_at_589_nm_by_polarisation": {"along b": 1.58, "at 31° from c": 1.85, "at 37° from a": 1.96}, "birefringence_at_long_wavelengths": 0.342, "birefringence_at_589_nm": 0.385, "abbe_number": 23, "onset_of_direct_absorption_at_1_per_μm_eV": 4.7, "onset_above_band_gap_eV": 0.24, "onset_of_direct_absorption_at_10_per_μm_eV": 4.83, "direct_absorption_at_589_nm_per_μm": 0, "efficiency_of_an_ideal_solar_cell_0.5_μm_thick_by_direct_absorption_percent": 0.0}, "structure": {"cell": {"a": 29.239, "b": 3.704, "c": 11.018, "beta": 96.48}, "sites": [["K", "4e", 0, 0.3243, 0.25], ["H", "4a", 0, 0, 0], ["H", "8f", 0.104, -0.0127, 0.2157], ["H", "8f", 0.1348, 0.4371, 0.8763], ["H", "8f", 0.1847, 0.0765, 0.3029], ["H", "8f", 0.2163, 0.4688, 0.464], ["H", "8f", 0.2411, 0.3464, 0.1772], ["C", "8f", 0.0667, 0.1448, 0.9835], ["C", "8f", 0.1147, 0.2063, 0.0401], ["C", "8f", 0.1285, 0.1076, 0.1609], ["C", "8f", 0.1464, 0.3594, 0.9696], ["C", "8f", 0.174, 0.158, 0.2095], ["C", "8f", 0.1917, 0.4108, 0.0187], ["C", "8f", 0.2056, 0.3086, 0.1387], ["O", "8f", 0.0379, 0.0268, 0.0556], ["O", "8f", 0.0557, 0.2024, 0.8729]], "relaxed_in": "r²SCAN+rVV10", "starting_structure": "a measured one from the Crystallography Open Database"}, "ground_state": {"method": "r²SCAN+rVV10", "program": "dft", "energy_above_hull_meV_per_atom": 145, "magnetic_order": "none"}, "notes_on_the_results": {"notes": ["Every transition is moved up by 0.75 eV, which makes the least direct gap 4.70 eV, as in HSE06. The band gap in HSE06 is 4.46 eV, and without phonons nothing is absorbed between the two.", "The transition across r²SCAN+rVV10's least direct gap, at Γ, is allowed: its Kane energy 2|p|²/m is 1.11 eV, as a mean over polarisations. That is summed over the 2 transitions within about 0.03 eV of the lowest.", "Some polarisation reaches 1 per μm at 4.70 eV, and at 4.93 eV all of them do, a spread of 0.23 eV. The first polarisation lies perpendicular to the bc plane and the last along c, 88° apart.", "Up to 12 eV, the mean ε₂, smoothed, has peaks of 5.2 at 5.3 eV, 6.4 at 6.1 eV, 1.9 at 7.9 eV and 1.1 at 9.0 eV.", "The onsets share the error of HSE06's gap. In our tests on crystals other than halides to which it gave 4 to 6 eV, HSE06 missed 14 measured band gaps by 0.4 eV on average, nearly always too narrow, and 28 edges of absorption by as much, either way.", "The remaining notes are on the crystal's structure and ground state.", "Its volume ends 5% smaller than in the measured structure from which it began. The calculation leaves out thermal and zero-point expansion."]}, "run_times": {"this_property": ["HSE06 single point with band energies (60 atoms, 10 k-points, bands at 6 k-points): 59 s on 16 vCPUs (AMD EPYC).", "r²SCAN+rVV10 single point with independent-particle optics, 2 runs (60 atoms, 40 k-points): 30 s (1 k-point for the optics, 91 empty bands) and 6.8 min (144 empty bands) on 16 vCPUs (AMD EPYC).", "Together these used 2.2 vCPU-hours."]}}